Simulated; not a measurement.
{"material": "amorphous Zr₇₉Hf₂₁ oxide", "family": "amorphous high-κ oxides", "design": {"base": "Zr", "second": "Hf", "second_percent": 21, "third": null, "third_percent": 0, "fourth": null, "fourth_percent": 0, "nitrogen": 0}, "nominal_atomic_percent": {"Hf": 7.0, "O": 66.67, "Zr": 26.33}, "method": "One cell of this glass, which learned potentials quenched from the melt and DFT then relaxed. One cell's values scatter about the glass's. Springs kept the hot anions from pairing. So fast a quench leaves more disorder than a real glass has, and the composition may really crystallise or unmix. VASP then calculated the cells in r²SCAN+rVV10 at one k-point, without spin. A cell counts as relaxed if no force is over 0.15 eV/Å. A learned potential proposes how the ions follow a strain or a field, and directions in which it slides are pinned. That can leave one cell's modulus a fifth too high. The moduli are Voigt's averages, an upper bound. Neighbours are counted within 1.32 times the cation's usual distance to its three nearest anions, and their means are over the cations. The mean bond length averages each kind of bond's median. The formation energy is from the elements' crystals and molecules, whose runs had their own cutoff and k-meshes, with no correction. The electrons' responses are plain r²SCAN's. The spectrum is of independent electrons on a finer mesh, with the empty bands raised by HSE06's shift. Tauc's line is fitted where α is 30,000 to 200,000 per cm, and no gap is given where it ends well below the cells' lowest transitions. The index is at 633 nm, from ε∞ in a finite field, with that spectrum's dispersion.", "check_against_measurements": {"summary": "Against measurements on dense films and bulk glasses of oxides and oxynitrides, this method's mean error, and its root-mean-square error in a change, were: density 1% low and 5% (45 cases); Young's modulus 18% low and 21% (29 cases); index 1% high and 3% (34 cases); dielectric constant κ 3% low and 37% (76 cases); Tauc gap 13% low and 23% (31 cases, and 1 with no value). Over amorphous materials of all sorts, they were 1% high and 2% for 50 bond lengths, and 1% high and 13% for 53 coordination numbers. No formation energy or thermal conductivity was compared.", "properties": {"density": {"bar": "met", "least_change_taken_as_resolved": "12%"}, "Young's modulus": {"bar": "missed, with an error in a change of 21% (23% among films), against a bar of 11% and 64% for predicting no change", "least_change_taken_as_resolved": "26%"}, "refractive index": {"bar": "missed, with an error in a change of 4.1% among films, against a bar of 3.5% and 19% for predicting no change", "least_change_taken_as_resolved": "7%"}, "dielectric constant κ": {"bar": "missed, with an error in a change of 37% (45% among films), against a bar of 15% and 90% for predicting no change", "least_change_taken_as_resolved": "57%"}, "Tauc gap": {"bar": "missed, with an error in a change of 23%, against a bar of 9% and 39% for predicting no change", "least_change_taken_as_resolved": "26%"}, "mean bond length": {"bar": "missed, with an error in a change of 2.7% among films, against a bar of 2% and 22% for predicting no change", "least_change_taken_as_resolved": "4%"}, "mean coordination number": {"bar": "missed, with an error in a change of 13% (15% among films), against a bar of 10% and 69% for predicting no change", "least_change_taken_as_resolved": "17%"}}}, "known_limit": "In the comparison with measurements, five of nine films with much La or Zr had a calculated κ of 1.6 to 1.8 times the measured one, though two of LaLuO₃ had a third too little. So a rise in κ that comes from adding either may not be real.", "atoms_in_the_cell": {"Hf": 7, "O": 66, "Zr": 26}, "density_g_per_cm3": 5.967, "youngs_modulus_gpa": 118.903, "mean_coordination": 6.394, "mean_bond_length_angstrom": 2.107, "formation_energy_ev_per_atom": -3.647, "static_dielectric_constant": 19.141, "refractive_index": 2.115, "tauc_gap_ev": 5.289, "bulk_modulus_gpa": 102.89, "shear_modulus_gpa": 45.473, "electronic_dielectric_constant": 4.327, "hse06_gap_between_levels_at_gamma_ev": 5.197, "failures": [], "structure_from_the_learned_potential": {"cubic_cell_side_angstrom": 10.946, "positions_angstrom": {"Hf": [[10.176, 3.822, 5.656], [0.55, 7.285, 4.316], [7.625, 3.709, 3.253], [4.538, 3.825, 0.714], [2.29, 10.859, 3.846], [5.012, 0.742, 1.617], [10.609, 10.182, 9.759]], "O": [[3.495, 0.978, 8.335], [0.87, 2.655, 4.875], [9.416, 7.451, 4.482], [4.458, 8.759, 5.854], [5.722, 7.361, 3.39], [5.814, 4.674, 4.019], [5.747, 5.548, 0.795], [4.579, 10.63, 10.854], [9.545, 4.442, 7.531], [0.272, 0.181, 4.403], [3.94, 1.215, 3.447], [9.689, 1.061, 9.5], [1.541, 0.762, 2.251], [7.144, 8.813, 7.757], [8.735, 0.892, 2.634], [0.933, 3.31, 2.184], [2.633, 0.309, 5.845], [3.116, 8.498, 10.716], [8.113, 3.378, 1.323], [6.909, 2.217, 4.529], [6.11, 8.145, 10.131], [4.183, 6.607, 8.607], [3.524, 3.591, 8.147], [7.338, 8.83, 4.649], [8.802, 6.494, 0.102], [7.93, 5.612, 2.576], [5.717, 2.652, 2.173], [0.263, 5.301, 4.708], [0.84, 6.222, 9.853], [8.322, 4.882, 5.185], [5.82, 10.84, 5.238], [0.17, 8.439, 5.991], [1.023, 3.809, 7.315], [3.538, 2.061, 0.581], [4.562, 9.516, 8.365], [8.334, 9.769, 10.151], [6.575, 6.647, 6.2], [6.531, 3.668, 7.32], [0.989, 3.362, 9.903], [6.298, 10.543, 2.711], [3.586, 6.964, 1.666], [0.9, 1.285, 7.777], [9.174, 7.155, 7.534], [8.756, 3.404, 9.891], [4.632, 1.993, 6.32], [9.991, 9.867, 7.742], [0.492, 8.964, 0.598], [7.189, 5.912, 9.08], [0.716, 6.922, 2.191], [1.726, 6.415, 7.37], [10.449, 1.538, 0.946], [3.362, 5.056, 10.567], [5.895, 3.407, 10.182], [6.758, 0.802, 0.262], [1.384, 0.335, 10.412], [3.743, 9.759, 2.622], [2.553, 6.248, 4.183], [3.19, 3.637, 5.155], [6.139, 0.695, 8.248], [1.622, 8.917, 3.641], [9.476, 3.107, 3.848], [3.549, 4.202, 2.563], [1.374, 9.317, 8.69], [8.915, 10.672, 5.567], [9.743, 2.043, 6.628], [10.151, 8.145, 9.638]], "Zr": [[5.327, 2.588, 8.373], [2.465, 2.358, 6.818], [7.702, 5.19, 7.214], [0.387, 7.696, 7.91], [4.542, 10.87, 6.768], [10.747, 7.022, 0.348], [6.347, 10.29, 9.755], [4.277, 5.953, 3.286], [2.954, 10.313, 9.577], [7.572, 4.85, 10.919], [2.168, 5.019, 8.753], [1.766, 4.204, 3.806], [4.866, 2.762, 4.361], [10.403, 2.811, 8.579], [10.656, 1.633, 3.021], [7.546, 6.639, 4.187], [8.149, 7.794, 9.355], [1.471, 2.131, 0.519], [5.317, 7.771, 7.435], [8.801, 8.73, 6.173], [8.582, 1.713, 0.239], [4.468, 6.941, 10.623], [10.772, 0.307, 6.402], [7.601, 0.351, 4.188], [2.224, 8.47, 1.687], [5.348, 9.235, 3.999]]}}, "structure_relaxed_by_dft": {"cubic_cell_side_angstrom": 10.918, "positions_angstrom": {"Hf": [[10.175, 3.791, 5.636], [0.586, 7.292, 4.355], [7.625, 3.704, 3.232], [4.534, 3.815, 0.72], [2.292, 10.857, 3.833], [4.991, 0.734, 1.606], [10.57, 10.139, 9.79]], "O": [[3.49, 0.987, 8.305], [0.904, 2.651, 4.812], [9.425, 7.452, 4.516], [4.437, 8.747, 5.818], [5.748, 7.359, 3.352], [5.822, 4.676, 4.017], [5.72, 5.53, 0.807], [4.549, 10.585, 10.829], [9.504, 4.388, 7.502], [0.279, 0.179, 4.373], [3.938, 1.223, 3.45], [9.637, 1.024, 9.493], [1.559, 0.77, 2.224], [7.094, 8.798, 7.763], [8.712, 0.9, 2.61], [0.943, 3.319, 2.155], [2.601, 0.291, 5.844], [3.073, 8.478, 10.681], [8.086, 3.373, 1.301], [6.92, 2.218, 4.519], [6.072, 8.119, 10.13], [4.138, 6.587, 8.576], [3.5, 3.582, 8.108], [7.339, 8.853, 4.606], [8.77, 6.436, 0.071], [7.946, 5.607, 2.567], [5.701, 2.66, 2.18], [0.274, 5.296, 4.691], [0.867, 6.23, 9.855], [8.322, 4.875, 5.167], [5.817, 10.825, 5.22], [0.188, 8.511, 6.006], [0.996, 3.777, 7.258], [3.542, 2.052, 0.565], [4.532, 9.475, 8.34], [8.293, 9.724, 10.178], [6.598, 6.682, 6.173], [6.493, 3.671, 7.266], [0.972, 3.357, 9.841], [6.292, 10.542, 2.711], [3.565, 6.968, 1.67], [0.91, 1.233, 7.769], [9.147, 7.116, 7.542], [8.716, 3.364, 9.845], [4.618, 1.976, 6.297], [9.911, 9.806, 7.781], [0.443, 8.96, 0.631], [7.129, 5.901, 9.032], [0.708, 6.936, 2.232], [1.659, 6.381, 7.316], [10.437, 1.549, 0.936], [3.348, 5.027, 10.539], [5.88, 3.402, 10.142], [6.708, 0.801, 0.268], [1.377, 0.332, 10.407], [3.75, 9.767, 2.592], [2.581, 6.266, 4.199], [3.202, 3.644, 5.137], [6.112, 0.682, 8.231], [1.662, 8.908, 3.658], [9.476, 3.112, 3.816], [3.551, 4.219, 2.542], [1.344, 9.304, 8.687], [8.931, 10.627, 5.575], [9.791, 1.99, 6.578], [10.114, 8.107, 9.656]], "Zr": [[5.3, 2.581, 8.332], [2.445, 2.348, 6.769], [7.692, 5.178, 7.17], [0.354, 7.682, 7.915], [4.531, 10.839, 6.744], [10.704, 6.983, 0.383], [6.314, 10.244, 9.736], [4.297, 5.955, 3.276], [2.933, 10.304, 9.544], [7.53, 4.801, 10.836], [2.135, 4.995, 8.721], [1.779, 4.219, 3.778], [4.884, 2.765, 4.356], [10.349, 2.749, 8.526], [10.649, 1.633, 3.005], [7.569, 6.639, 4.166], [8.111, 7.76, 9.367], [1.471, 2.149, 0.497], [5.271, 7.736, 7.4], [8.723, 8.712, 6.202], [8.547, 1.685, 0.259], [4.421, 6.914, 10.607], [10.817, 0.172, 6.401], [7.608, 0.338, 4.189], [2.208, 8.482, 1.684], [5.34, 9.221, 3.967]]}}, "run_times": ["melt and quench on the learned potential PET-MAD-S 1.6 (with VASP's single points, to correct its pressure), 5 runs (99 atoms): 4,862 to 7,885 s each on 4 vCPUs (AMD EPYC).", "r²SCAN+rVV10 relaxation in VASP, 6 runs (99 to 102 atoms): 267 to 572 s each on 16 vCPUs (AMD EPYC, Intel Xeon).", "r²SCAN response to a field in VASP, 4 runs (99 to 102 atoms): 947 to 2,253 s each on 16 vCPUs (AMD EPYC, Intel Xeon).", "r²SCAN+rVV10 force constants in VASP, 4 runs (99 to 102 atoms): 479 to 822 s each on 16 vCPUs (AMD EPYC, Intel Xeon).", "r²SCAN+rVV10 elastic constants in VASP, 6 runs (99 to 102 atoms): 715 to 1,110 s each on 16 vCPUs (AMD EPYC, Intel Xeon).", "HSE06 levels in VASP, 4 runs (99 to 102 atoms): 163 to 343 s each on 16 vCPUs (AMD EPYC, Intel Xeon).", "r²SCAN optical spectrum in VASP, 4 runs (99 to 102 atoms): 631 to 889 s each on 16 vCPUs (AMD EPYC, Intel Xeon).", "melt and quench on the learned potential PET-MAD-S 1.6 (102 atoms): 3,839 s on 4 vCPUs (Intel Xeon)."]}